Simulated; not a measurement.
{"formula": "GdY2SbO7", "space_group": "Cmcm", "property": "refractive index and optical absorption", "method": {"name": "r²SCAN by independent particles, moved to HSE06's gap, without excitons, local fields, phonons or spin–orbit coupling", "program": "dft", "known_error": "We have no test on magnets, and in our tests on 54 other crystals with direct gaps over 1.2 eV, it missed the refractive index measured below the gap by 3% on average."}, "notes": ["In a magnet one shift for all transitions is crude, and those within an ion's own shell, which colour many such crystals, are missing. If p, d or f levels of Sb form a band edge, spin–orbit coupling mixes them, which can brighten a weak or forbidden transition, though not one that parity forbids, and can shrink the spread between polarisations. r²SCAN misplaces the f levels of Gd, so the transitions from or to them are unreliable.", "The remaining notes are on the crystal's structure and ground state.", "The gap in r²SCAN is typically 20 to 30% too narrow, by our tests.", "r²SCAN can choose the wrong magnetic order, or give one to a crystal that really has none."], "values": {"refractive_index_at_long_wavelengths": 1.94, "electronic_permittivity": 3.76, "refractive_index_at_589_nm": 1.97, "birefringence_at_long_wavelengths": 0.006, "birefringence_at_589_nm": 0.006, "abbe_number": 44, "onset_of_direct_absorption_at_1_per_μm_eV": 5.27, "onset_above_band_gap_eV": 0.39, "onset_of_direct_absorption_at_10_per_μm_eV": 5.84, "direct_absorption_at_589_nm_per_μm": 0, "efficiency_of_an_ideal_solar_cell_0.5_μm_thick_by_direct_absorption_percent": 0.0}, "structure": {"cell": {"a": 7.45, "b": 10.514, "c": 7.498}, "sites": [["Gd", "4a", 0, 0, 0], ["Y", "8g", 0.2343, 0.2655, 0.25], ["Sb", "4b", 0, 0.5, 0], ["O", "4c", 0, 0.1391, 0.25], ["O", "4c", 0, 0.4328, 0.25], ["O", "4c", 0, 0.8677, 0.25], ["O", "16h", 0.1949, 0.3751, 0.5298]], "relaxed_in": "r²SCAN", "starting_structure": "a calculated one from the Open Quantum Materials Database"}, "ground_state": {"method": "r²SCAN", "program": "dft", "energy_above_hull_meV_per_atom": 0, "magnetic_order": "antiferromagnetic"}, "notes_on_the_results": {"notes": ["Every transition is moved up by 1.02 eV, which makes the least direct gap 5.15 eV, as in HSE06. The band gap in HSE06 is 4.88 eV, and without phonons nothing is absorbed between the two.", "The transition across r²SCAN's least direct gap, at Γ, is forbidden or nearly so: its Kane energy 2|p|²/m is under 0.01 eV. The first transition at that point whose mean Kane energy is 1 eV or more lies 0.09 eV higher.", "Some polarisation reaches 1 per μm at 5.23 eV, and at 5.49 eV all of them do, a spread of 0.26 eV. By axis, it is first reached at 5.23 eV along a, 5.49 eV along b and 5.27 eV along c.", "Up to 12 eV, the mean ε₂, smoothed by 0.1 eV, has peaks of 4.6 at 8.5 eV and 5.9 at 10.8 eV.", "The onsets share the error of HSE06's gap. In our tests on crystals other than halides to which it gave 4 to 6 eV, HSE06 missed 14 measured band gaps by 0.4 eV on average, nearly always too narrow, and 28 edges of absorption by as much, either way."]}, "run_times": {"this_property": ["HSE06 single point with band energies (22 atoms, 3×3×3 k-mesh, bands at 6 k-points, spin-polarised): 53 s on 16 vCPUs (AMD EPYC).", "r²SCAN single point with independent-particle optics (22 atoms, 128 k-points, 64-point k-mesh for the optics, 206 bands, k·p interpolation between the k-points, spin-polarised): 57 s on 16 vCPUs (AMD EPYC).", "r²SCAN single point with independent-particle optics (22 atoms, 128 k-points, 1 k-point for the optics, 82 empty bands, spin-polarised): 94 s on 16 vCPUs (AMD EPYC).", "Together these used 54 vCPU-minutes."]}}